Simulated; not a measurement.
{"formula": "FeCu2Al3", "space_group": "Cmmm", "property": "Bader charges", "method": {"name": "r²SCAN, with Bader's analysis of the density", "program": "our DFT code", "known_error": "In our tests on over 100 crystals, our DFT code's and VASP's mean charges of an element differed by 0.01 e in the median, and by about 0.3 e at most, in perchlorates, where our DFT code's match a calculation with all the electrons."}, "notes": ["Sites are numbered by element in the order of the structure's list, and are given only where an element's atoms differ by 0.05 e or more.", "A Bader charge is not an oxidation state: in a salt it's usually smaller, and in an alloy it also counts how the atoms share the space.", "Our own script averages the atoms' charges, and gives any maximum of the density on a bond between two like atoms of a non-metal or metalloid to those atoms.", "Electrons between the atoms, as in an electride, count as an atom's unless the density has a maximum there.", "The remaining notes are on the crystal's structure and ground state.", "r²SCAN puts the magnetic metals Cr, Fe and Co too low in energy beside many of their compounds, so one that has been made can seem unstable, most of all where that element is among its competing phases.", "r²SCAN can give a metal moments that are too large, or that the real one lacks, and can choose the wrong order."], "structure": {"cell": {"a": 4.149, "b": 12.493, "c": 5.834}, "sites": [["Fe", "4i", 0, 0.336, 0], ["Cu", "2a", 0, 0, 0], ["Cu", "2d", 0, 0, 0.5], ["Cu", "4j", 0, 0.3373, 0.5], ["Al", "4l", 0, 0.5, 0.2433], ["Al", "8n", 0, 0.1706, 0.2397]], "relaxed_in": "r²SCAN", "starting_structure": "a calculated one from the Alexandria database"}, "values": {"mean_charges_e": {"Fe": -2.09, "Cu": -1.36, "Al": 1.6}, "charges_of_unlike_sites_e": {"Cu1": -1.4, "Cu2": -1.29, "Cu3": -1.37}, "mean_basin_volumes_Å3": {"Fe": 19.5, "Cu": 17.3, "Al": 7.2}}, "ground_state": {"method": "r²SCAN", "program": "our DFT code", "energy_above_hull_meV_per_atom": 9, "magnetic_order": "antiferromagnetic"}, "run_times": {"this_property": ["Our DFT code, r²SCAN single point with Bader charges (24 atoms, 288 k-points, spin-polarised): 81 s on 16 vCPUs (AMD EPYC)."]}}